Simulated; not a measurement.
{"formula": "KGe2VCl8", "space_group": "P-1", "property": "orbital make-up of the electronic states", "method": {"name": "r²SCAN+U+rVV10 (U = 1 eV on V), with Löwdin's projections of the states", "program": "our DFT code", "known_error": "In our tests on eleven compounds of Cr to Ni, VASP's U, which acts on other orbitals than our DFT code's, gave the d states 1 to 9 points more of the valence edge, in one made the lowest empty state another band's, and moved the d states' centre up by up to 0.4 eV and the anion's p down by up to 0.6 in the five where those were compared, while another choice of orbitals often changes a share by 10 to 60% of itself."}, "notes": ["Our DFT code projects the states on free atoms' orbitals, made orthogonal by Löwdin's method, and our own script averages over energy, so counts and shares are approximate.", "A shell's centre is the mean energy of the middle 80% of its filled states, over all its element's atoms, and its marks are the means around their 10% and 90% points. Its count includes its share of the bonds, so a formally empty shell has one too.", "Energies are from the valence-band top, and states are counted down to −17 eV. A shell may have gaps between its marks, so its centre is a mean and needn't be a level. Weight in a distant band can pull a mark far out, and the centre too.", "The U lowers the filled states of the shell that it acts on and raises the empty ones, so these figures depend on its size.", "The shares of the highest filled and the lowest empty state are means over any states that are degenerate with them. Those within 0.3 eV can differ, since a flatter band nearby can outweigh that state.", "The rest of the states lies in shells that aren't named, such as most elements' outer s, or in no orbital, as between the atoms. Most metals' empty p shells aren't projected on, so their neighbours' counts and shares take in part of that weight.", "The remaining notes are on the crystal's structure and ground state.", "In our tests on five chlorides and bromides, the gap in r²SCAN with a U was up to 1.5 eV too narrow.", "r²SCAN+U+rVV10 can choose the wrong magnetic order, or give one to a crystal that really has none."], "caution": "The crystal's structure or ground state is in some doubt; see the notes after the results.", "values": {"filled_shells": {"K 3p": {"electrons_per_atom": 6.0, "centre_eV": -12.62, "lower_mark_eV": -12.7, "upper_mark_eV": -12.6}, "Ge 4s": {"electrons_per_atom": 1.9, "centre_eV": -5.8, "lower_mark_eV": -10.0, "upper_mark_eV": -0.6}, "Ge 4p": {"electrons_per_atom": 1.5, "centre_eV": null, "lower_mark_eV": null, "upper_mark_eV": -1.3}, "V 3d": {"electrons_per_atom": 3.4, "centre_eV": -2.18, "lower_mark_eV": -5.4, "upper_mark_eV": -0.3}, "Cl 3p": {"electrons_per_atom": 5.4, "centre_eV": -2.75, "lower_mark_eV": -4.5, "upper_mark_eV": -1.3}}, "shares_within_0.3_eV_of_the_valence_band_top_percent": {"Cl 3p": 43, "V 3d": 42, "Ge 4s": 11, "Ge 4p": 3, "the rest": 1}, "shares_within_0.3_eV_of_the_conduction_band_bottom_percent": {"V 3d": 82, "Cl 3p": 14, "Ge 4p": 2, "Ge 4s": 1, "the rest": 1}, "shares_of_the_highest_filled_state_percent": {"Cl 3p": 45, "V 3d": 41, "Ge 4s": 11, "Ge 4p": 3, "the rest": 1}, "shares_of_the_lowest_empty_state_percent": {"V 3d": 84, "Cl 3p": 11, "Ge 4p": 2, "the rest": 2}, "other_spins_edge_below_the_valence_band_top_eV": 0.45, "other_spins_edge_above_the_conduction_band_bottom_eV": 1.2, "top_and_bottom_have_opposite_spins": false}, "structure": {"cell": {"a": 6.398, "b": 6.88, "c": 8.07, "alpha": 90.82, "beta": 90.56, "gamma": 121.03}, "sites": [["K", "1a", 0, 0, 0], ["Ge", "2i", 0.3302, 0.6652, 0.6662], ["V", "1b", 0, 0, 0.5], ["Cl", "2i", 0.0624, 0.7616, 0.319], ["Cl", "2i", 0.263, 0.325, 0.3296], ["Cl", "2i", 0.3401, 0.6819, 0.9442], ["Cl", "2i", 0.3337, 0.0682, 0.6685]], "relaxed_in": "r²SCAN+U+rVV10 (U = 1 eV on V)", "starting_structure": "a calculated one from the Alexandria database"}, "ground_state": {"method": "r²SCAN+U+rVV10", "program": "our DFT code", "energy_above_hull_meV_per_atom": 57, "magnetic_order": "ferromagnetic", "kind_of_order_is_decided_in_this_method": false}, "notes_on_the_results": {"notes": ["Part of Ge 4p lies far down, among the s bands, which pull its lower mark down to −15.1 eV, and can pull its centre too, which comes out at −4.86 eV, so neither is given as a value.", "The highest energy at which K 3p holds most of the states is −12.57 eV, and the next band begins 4.90 eV above that.", "The remaining notes are on the crystal's structure and ground state.", "The crystal's relaxation moved far from the starting structure.", "The crystal's strongest bonds, judged by their lengths, formed layers before its relaxation, and now form a three-dimensional network.", "The magnetic order is undecided, since the lowest states are too close to rank with confidence.", "The gap depends on the order: in r²SCAN+U+rVV10 and on the same k-points, another state, with opposed spins and no net moment, has a gap that is 0.24 eV wider.", "The electrons with a U may settle in several states, and this is the lowest that a search found in this cell."]}, "run_times": {"this_property": ["Our DFT code, r²SCAN+U+rVV10 single point with density of states (12 atoms, 75 k-points, 700-point k-mesh for the density of states, spin-polarised): 1.8 min on 16 vCPUs (Intel Xeon)."]}}